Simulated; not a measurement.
{"formula": "Tl3Ba2US6", "space_group": "C2/m", "property": "relaxed structure and formation energy", "method": {"name": "r²SCAN+rVV10", "program": "dft", "known_error": "On compounds of Pa to Cm in our tests, with or without rVV10, it missed over 50 measured formation enthalpies by 0.07 to 0.08 eV per atom and 147 volumes by 2.2% on average. Its competing phases and elements may have used any of our builds. Put on one zero, their energies agreed within 0.13 meV per atom in nine of ten, but about one magnetic run in fifty ended in another state."}, "notes": ["A learned potential took the relaxation's first steps, and DFT finished it. No distortion of lower symmetry was looked for, except any that an order of spins or orbitals brings, so the crystal may be unstable against one.", "The values with spin–orbit coupling rest on a further run, with no atom moved and the spins started along c. All the others leave it out. With Pa to Cm we haven't tested the coupling's effect on the formation energy against measurement, and it can differ much between functionals and between programs.", "The hull is built from a list of measured and predicted phases of these elements, in the same method. Most of those were relaxed by a learned potential and then loosely by DFT, which in a few left the potential's cell as it was.", "In our tests the cohesive energies of Th to Cm missed by up to 1 eV per atom.", "Without spin–orbit coupling, which lowers free atoms of Tl, Pb, Bi and Po, the cohesive energy is too high.", "A label such as Tl1 counts that element's sites, in the structure's order.", "Our list of phases has no other structure of this formula, so none was compared.", "A partly filled 5f shell has several states in r²SCAN, and a calculation can end in one that is up to 0.1 eV per atom above the lowest, with another gap and another ranking of the magnetic orders.", "The moments on uranium are the spins alone, without the orbital moment, which opposes the spin and is usually as large or larger. The real moments on uranium, and their order, may be quite different, or they may vanish.", "Uranium has no stable isotope, so this crystal is radioactive.", "Its gap is called direct or indirect in the zone of the magnetic cell, which is twice as large as the crystal's primitive cell and folds its bands. r²SCAN puts the filled 5f levels of uranium too high and the empty ones too low, so the real gap may be much wider than r²SCAN's.", "With spin–orbit coupling a gap in r²SCAN+rVV10 is usually too narrow, so it needn't be nearer the real one than the gap without.", "r²SCAN+rVV10 can choose the wrong magnetic order, or give one to a crystal that really has none."], "structure": {"cell": {"a": 7.633, "b": 13.117, "c": 7.544, "beta": 109.01}, "sites": [["Tl", "2a", 0, 0, 0], ["Tl", "4g", 0, 0.3361, 0], ["Ba", "4h", 0, 0.1663, 0.5], ["U", "2d", 0, 0.5, 0.5], ["S", "4i", 0.2887, 0, 0.7237], ["S", "8j", 0.2118, 0.3588, 0.7083]], "relaxed_in": "r²SCAN+rVV10", "before_relaxation": {"source": "a calculated one from the Alexandria database", "space_group": "C2/m", "cell": {"a": 7.683, "b": 13.302, "c": 7.712, "beta": 108.94}, "sites": [["Tl", "2a", 0, 0, 0], ["Tl", "4g", 0, 0.3421, 0], ["Ba", "4h", 0, 0.1673, 0.5], ["U", "2d", 0, 0.5, 0.5], ["S", "4i", 0.2873, 0, 0.717], ["S", "8j", 0.21, 0.3602, 0.7054]]}}, "values": {"formation_energy_eV_per_atom": -1.492, "energy_above_hull_meV_per_atom": 11, "cohesive_energy_eV_per_atom": 4.49, "band_gap_eV": 1.4, "gap_is_direct": true, "least_direct_gap_eV": 1.4, "density_g_per_cm3": 6.13, "volume_Å3_per_atom": 29.76, "magnetic_order": "antiferromagnetic", "kind_of_order_is_decided_in_this_method": true, "net_moment_μB_per_formula_unit": 0.0, "formation_energy_with_spin_orbit_eV_per_atom": -1.463, "band_gap_with_spin_orbit_eV": 1.19, "dimensions_of_bonding": 3, "is_polar": false, "nearest_neighbours_Å": {"U–S": 2.62, "Tl–S": 3.06, "Ba–S": 3.11}, "neighbours": {"Tl1": "6 S (4 at 3.16 and 2 at 3.49 Å)", "Tl2": "6 S (2 at 3.06, 2 at 3.14 and 2 at 3.62 Å)", "Ba": "6 S (2 at 3.11, 2 at 3.13 and 2 at 3.17 Å) [BaS₆ octahedron, angles 72 to 100°]", "U": "6 S (4 at 2.62 and 2 at 2.69 Å) [US₆ octahedron]", "S1": "1 U at 2.69 Å, 3 Tl (2 at 3.06 and 1 at 3.49 Å) and 2 Ba at 3.17 Å", "S2": "1 U at 2.62 Å, 2 Ba at 3.11 and 3.13 Å and 3 Tl (1 at 3.14, 1 at 3.16 and 1 at 3.62 Å)"}, "lowest_mixture_of_other_formulas": [{"formula": "TlBa3US6", "space_group": "R-3c", "share_of_atoms": 0.583, "formation_energy_eV_per_atom": -1.988, "structure_is_by_analogy": true}, {"formula": "Tl4US4", "space_group": "C2/m", "share_of_atoms": 0.273, "formation_energy_eV_per_atom": -0.938, "structure_is_from": "Alexandria"}, {"formula": "Tl2S", "space_group": "P3", "share_of_atoms": 0.114, "formation_energy_eV_per_atom": -0.418, "structure_is_from": "the Materials Project"}, {"formula": "BaS3", "space_group": "P-42_1m", "share_of_atoms": 0.03, "formation_energy_eV_per_atom": -1.321, "structure_is_from": "the Materials Project"}], "energy_above_that_mixture_meV_per_atom": 11}, "notes_on_the_results": {"notes": ["Through its 6 S, each Tl shares edges with 6 Tl, 4 Ba and 2 U, and corners with 4 Ba and 2 U. Through its 6 S, Ba shares edges with 6 Tl, 3 Ba and 3 U, and corners with 6 Tl. Through its 6 S, U shares edges with 6 Tl and 6 Ba, and corners with 6 Tl.", "The formation energy is relative to hcp Tl, bcc Ba, α-U and orthorhombic S₈.", "The relaxed crystal is itself among the listed phases, one from Alexandria.", "The spins lie 7.5 Å or more apart and hardly couple, so they would be paramagnetic at all but the lowest temperatures."]}, "run_times": {"relaxation_and_ground_state": ["The learned potential PET-OMat, first guess at the structure, which DFT may not use (12 atoms): 12 s on 4 vCPUs (AMD EPYC).", "r²SCAN+rVV10 single point, 8 runs (12 atoms): from 12 s (3×3×3 k-mesh, light settings) to 38 s (3×3×3 k-mesh, spin-polarised) on 4 vCPUs (Intel Xeon), summing to 2.9 min.", "r²SCAN+rVV10 single point, 5 runs (24 atoms, 12 k-points, spin-polarised, light settings): 10 to 21 s each on 16 vCPUs, summing to 77 s.", "r²SCAN+rVV10 relaxation, 4 runs (spin-polarised): from 50 s (12 atoms, 150 k-points, 2 steps) to 1.8 min (12 atoms, 3×3×3 k-mesh, 8 steps) on 16 vCPUs, summing to 5.4 min.", "r²SCAN+rVV10 single point with band energies, 3 runs (24 atoms, spin-polarised): from 23 s (12 k-points, bands at 9 k-points) to 38 s (75 k-points, bands at 53 k-points) on 16 vCPUs, summing to 95 s.", "r²SCAN+rVV10+SOC single point with band energies, 2 runs (24 atoms, 12 k-points): 28 s (with a search for the band edges over many further k-points) and 61 s (bands at 9 k-points) on 16 vCPUs.", "Together these used 2.8 vCPU-hours."]}}